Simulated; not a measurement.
{"formula": "BaSbF6", "space_group": "C2/m", "property": "electric field gradients and quadrupole couplings", "method": {"name": "r²SCAN", "program": "dft", "known_error": "In our tests on 74 crystals, none a known magnet or with a U, 83 quadrupole couplings lay typically 10% from the measured ones, but small ones can be far off, and in four salts with nearly degenerate d orbitals Fe's Mössbauer splittings were mostly 1.6 to 3 times too large."}, "notes": ["The gradients are for atoms at rest. Vzz is the tensor's principal value of largest size. A coupling is the size of eQVzz/h, for the isotope's tabulated quadrupole moment Q (Stone, IAEA, INDC(NDS)-0833, 2021). A site's number counts its element's sites in the structure's order.", "Spin–orbit coupling is left out, which can move the gradients at and beside Sb. In our tests it moved some heavy elements' by next to nothing, and Bi's in Bi₂Se₃ by over half.", "The gradients are those of the magnetic state, whose order, uneven filling of the orbitals or slight distortion can give a site a gradient or an asymmetry that the structure's symmetry forbids. Where it makes a site's atoms differ, the largest is given. An NQR line leaves out the hyperfine field of that order, which would split it.", "The remaining notes are on the crystal's structure and ground state.", "r²SCAN can choose the wrong magnetic order, or give one to a crystal that really has none."], "caution": "The crystal's structure or ground state is in some doubt; see the notes after the results.", "structure": {"cell": {"a": 11.282, "b": 6.553, "c": 6.517, "beta": 125.19}, "sites": [["Ba", "2a", 0, 0, 0], ["Sb", "2d", 0, 0.5, 0.5], ["F", "4i", 0.2805, 0, 0.2466], ["F", "8j", 0.0171, 0.2802, 0.2975]], "relaxed_in": "r²SCAN", "starting_structure": "a calculated one from the Alexandria database"}, "values": {"sites": {"Ba": {"Vzz_1e21_V_per_m2": 0.158, "asymmetry": 0.27, "isotope": "137Ba", "quadrupole_coupling_size_MHz": 0.901, "highest_NQR_line_MHz": 0.456}, "Sb": {"Vzz_1e21_V_per_m2": 0.037, "asymmetry": 0.14, "Vzz_axis": "at 46° to its shortest bond (to F)", "isotope": "121Sb", "quadrupole_coupling_size_MHz": 0.491, "highest_NQR_line_MHz": 0.147}, "F1": {"Vzz_1e21_V_per_m2": 11.6, "asymmetry": 0.0}, "F2": {"Vzz_1e21_V_per_m2": 11.6, "asymmetry": 0.0}}}, "ground_state": {"method": "r²SCAN", "program": "dft", "energy_above_hull_meV_per_atom": 193, "magnetic_order": "antiferromagnetic"}, "notes_on_the_results": {"notes": ["By Löwdin's projections, Sb's p orbital along the axis of Vzz holds 0.46 electrons, and the two across it 0.46 each on average. These counts move charge from anions to cations, so they compare only between sites with like neighbours, and to about 0.03 electron. In our tests an imbalance of under 0.2 electron followed the gradient poorly.", "The remaining notes are on the crystal's structure and ground state.", "Where a spin is spread over several atoms, as here, the gap in r²SCAN was typically about half of HSE06's in our tests.", "By the formula's charges, its Sb has a partly filled s shell, so in the real crystal those ions may split into two valences, and have no moments. In our tests the lowest forms of BaBiO₃, SrBiO₃ and BiO₂ had two Bi sites and no moments."]}, "run_times": {"this_property": ["r²SCAN single point with electric field gradients (16 atoms, 108 k-points, spin-polarised): 22 s on 16 vCPUs (AMD EPYC).", "r²SCAN single point (16 atoms, 108 k-points, spin-polarised): 24 s on 16 vCPUs (AMD EPYC).", "Together these used 12 vCPU-minutes."]}}